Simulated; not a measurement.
{"formula": "Pt2Cu3Zn3", "space_group": "Pmmm", "property": "relaxed structure and formation energy", "method": {"name": "r²SCAN", "program": "our DFT code", "known_error": "On alloys and other crystals with few anions or none in our tests, it missed measured formation enthalpies by 0.05 eV per atom and volumes by 1.5% on average. Its competing phases and elements may have used any of our builds. Put on one zero, their energies agreed within 0.13 meV per atom in nine of ten, but about one magnetic run in fifty ended in another state."}, "notes": ["A learned potential took the relaxation's first steps, and DFT finished it. No distortion of lower symmetry was looked for, except any that an order of spins or orbitals brings, so the crystal may be unstable against one.", "The values with spin–orbit coupling rest on a further run, with no atom moved. All the others leave it out. In our tests on six compounds, our DFT code and VASP differed by 0.01 eV per atom on average in the coupling's effect on the formation energy.", "The hull is built from a list of measured and predicted phases of these elements, in the same method. Most of those were relaxed by a learned potential and then loosely by DFT, which in a few left the potential's cell as it was.", "In our tests the cohesive energies of 22 transition metals missed by 0.4 eV per atom on average, and a compound carries its elements' errors in proportion.", "The states at the Fermi level are averaged over about 0.1 eV.", "A label such as Cu1 counts that element's sites, in the structure's order.", "The formation energy is relative to fcc Pt, fcc Cu and hcp Zn.", "Our list of phases has no other structure of this formula, so none was compared."], "values": {"formation_energy_eV_per_atom": -0.359, "energy_above_hull_meV_per_atom": 8, "cohesive_energy_eV_per_atom": 3.79, "band_gap_eV": 0.0, "states_at_fermi_level_per_eV_per_atom": 0.3, "unenhanced_sommerfeld_coefficient_mJ_per_K2_per_mol_of_atoms": 0.7, "density_g_per_cm3": 12.28, "volume_Å3_per_atom": 13.13, "magnetic_order": "none", "formation_energy_with_spin_orbit_eV_per_atom": -0.345, "band_gap_with_spin_orbit_eV": 0.0, "states_at_fermi_level_with_spin_orbit_per_eV_per_atom": 0.29, "dimensions_of_bonding": 3, "is_polar": false, "nearest_neighbours_Å": {"Cu–Cu": 2.61, "Cu–Zn": 2.62, "Pt–Zn": 2.63}, "neighbours": {"Pt": "6 Zn (2 at 2.63 and 4 at 2.64 Å) and 6 Cu (2 at 2.64 and 4 at 2.67 Å) [cuboctahedron]", "Cu1": "4 Cu at 2.61 Å, 4 Pt at 2.64 Å and 4 Zn at 2.67 Å [cuboctahedron]", "Cu2": "2 Cu at 2.61 Å, 6 Zn (2 at 2.62, 2 at 2.65 and 2 at 2.66 Å) and 4 Pt at 2.67 Å [cuboctahedron]", "Zn1": "8 Cu (4 at 2.62 and 4 at 2.67 Å) and 4 Pt at 2.64 Å [cuboctahedron]", "Zn2": "4 Pt at 2.63 Å, 4 Cu at 2.66 Å and 4 Zn at 2.67 Å [cuboctahedron]", "Zn3": "4 Pt at 2.64 Å, 4 Cu at 2.65 Å and 4 Zn at 2.67 Å [cuboctahedron]"}, "shortest_distances_of_other_pairs_Å": {"Pt–Pt": 3.67}, "lowest_mixture_of_other_formulas": [{"formula": "PtCuZn2", "space_group": "I4/mmm", "share_of_atoms": 0.5, "formation_energy_eV_per_atom": -0.401, "structure_is_from": "Alexandria"}, {"formula": "PtCu2Zn", "space_group": "P4/mmm", "share_of_atoms": 0.5, "formation_energy_eV_per_atom": -0.333, "structure_is_by_analogy": true}], "energy_above_that_mixture_meV_per_atom": 8}, "structure": {"cell": {"a": 3.766, "b": 3.79, "c": 7.359}, "sites": [["Pt", "2q", 0, 0, 0.2507], ["Cu", "1e", 0, 0.5, 0], ["Cu", "2t", 0.5, 0.5, 0.246], ["Zn", "1b", 0.5, 0, 0], ["Zn", "1d", 0.5, 0, 0.5], ["Zn", "1g", 0, 0.5, 0.5]], "relaxed_in": "r²SCAN", "before_relaxation": {"source": "a calculated one from the Alexandria database", "space_group": "Pmmm", "cell": {"a": 3.82, "b": 3.839, "c": 7.443}, "sites": [["Pt", "2q", 0, 0, 0.2495], ["Cu", "1e", 0, 0.5, 0], ["Cu", "2t", 0.5, 0.5, 0.247], ["Zn", "1b", 0.5, 0, 0], ["Zn", "1d", 0.5, 0, 0.5], ["Zn", "1g", 0, 0.5, 0.5]]}}, "notes_on_the_results": {"notes": ["The relaxed crystal is itself among the listed phases, one from Alexandria.", "No lower state came from starting with parallel spins."]}, "run_times": {"relaxation_and_ground_state": ["The learned potential PET-MAD, first guess at the structure, which DFT may not use (8 atoms): 10 s on 4 vCPUs (AMD EPYC).", "Our DFT code, r²SCAN single point, 5 runs (8 atoms): from 8 s (294 k-points, light settings) to 20 s (810 k-points) on 4 vCPUs, summing to 68 s.", "Our DFT code, r²SCAN relaxation, 2 runs (8 atoms): 8 s (392 k-points, 5 steps) and 14 s (810 k-points, 4 steps) on 16 vCPUs (AMD EPYC).", "Our DFT code, r²SCAN single point with band energies (8 atoms, 448 k-points, bands at 366 k-points): 9 s on 16 vCPUs (AMD EPYC).", "Our DFT code, r²SCAN single point with density of states (8 atoms, 160 k-points, 1,280-point k-mesh for the density of states): 21 s on 4 vCPUs (AMD EPYC).", "Our DFT code, r²SCAN+SOC single point with density of states (8 atoms, 160 k-points, 1,280-point k-mesh for the density of states): 26 s on 16 vCPUs (AMD EPYC).", "Together these used 22 vCPU-minutes."]}}